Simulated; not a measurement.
{"formula": "Mg8B5N10I", "space_group": "Imma", "property": "point defect", "of": {"defect": "N on I's site"}, "method": {"name": "r²SCAN supercell at one k-point, searched from several starting structures in PBEsol, corrected for its size, and set against HSE06's band edges", "program": "VASP 6.6.1, with our DFT code for the band edges and the permittivity, and pydefect 0.10.1 for the correction"}, "notes": ["Charges from 0 to −2 were calculated, in a supercell of 96 atoms whose images lie 9.9 Å apart. There, at one mean-value k-point, away from Γ, VASP relaxed ten defect structures with PBEsol, and then, with r²SCAN, the best at each charge that the defect held. A relaxation stops, often at its first step in the second functional, once it is predicted to gain under 4 meV more in the first or 8 meV in the second, and that gain is counted. One that runs out of steps may have up to 50 meV left. The size correction (after Kumagai and Oba) uses a static permittivity of 5.2 to 7.2 by axis.", "Each charge's spin was chosen at a k-point that splits degenerate levels, and in PBEsol unless another came close there, so a higher one may be the true one. Only the nearest neighbours are listed, so longer bonds may be left out.", "The remaining notes are on the crystal's structure and ground state.", "The gap in r²SCAN is typically 20 to 30% too narrow, by our tests."], "caution": "Some of these results are doubtful; see the notes after them.", "structure": {"cell": {"a": 9.347, "b": 13.526, "c": 11.18}, "sites": [["Mg", "8f", 0.2487, 0, 0], ["Mg", "8g", 0.25, 0.0657, 0.25], ["Mg", "8g", 0.25, 0.6452, 0.25], ["Mg", "8i", 0.2039, 0.25, 0.0252], ["B", "4e", 0, 0.25, 0.8463], ["B", "8h", 0, 0.0443, 0.6481], ["B", "8h", 0, 0.1138, 0.0994], ["N", "8i", 0.1425, 0.25, 0.8492], ["N", "16j", 0.1424, 0.0432, 0.65], ["N", "16j", 0.1431, 0.1152, 0.0972], ["I", "4e", 0, 0.25, 0.4031]], "relaxed_in": "r²SCAN", "starting_structure": "a measured one from the Crystallography Open Database"}, "values": {"stable_charges": null, "transition_levels": null, "formation_energy_with_fermi_level_at_valence_band_top_eV": null, "formation_energy_with_fermi_level_in_mid_gap_eV": null}, "ground_state": {"method": "r²SCAN", "program": "our DFT code", "energy_above_hull_meV_per_atom": 13, "magnetic_order": "none"}, "notes_on_the_results": {"notes": ["The band edges are HSE06's, by our DFT code, 3.9 eV apart. Aligned by the mean electrostatic potential, HSE06's valence-band top lies 0.57 eV below r²SCAN's, and its conduction-band bottom 0.19 eV above r²SCAN's, whose gap is 3.17 eV with the supercell's settings. These values leave out spin–orbit coupling, which hardly changes the ground state's gap. Unless it is said below, a deep level stays put while those edges move, so its depth changes by that edge's shift.", "The defect's levels aren't settled, since at a charge of 0 a run didn't finish or didn't settle.", "The study goes on without counting those runs of the defect, so none of the numbers below is settled. As the Fermi level rises through the gap, the defect's charge goes from 0 to −1. (0/−1) lies 3.02 eV above the valence-band top and 0.91 eV below the conduction-band bottom.", "At a charge of −1, with one unpaired electron and 96% of the atoms' spin on one N, it has 2 Mg at 2.13 Å, where I had 2 Mg at 2.88 Å, and lies 0.6 Å off the site. At a charge of 0, with two unpaired electrons and 97% of the atoms' spin on one N, it has 2 Mg at 2.39 Å, where I had 2 Mg at 2.88 Å, and lies 0.7 Å off the site.", "Formation energy, not settled: 4.92 eV with the Fermi level in mid-gap (4.92 eV at the valence-band top and 4.01 eV at the conduction-band bottom), under the conditions of growth that favour the defect most, with chemical potentials, counted from the elements at 0 K, of −1.03 eV for N and −1.42 eV for I, in equilibrium with N₂ gas at 1000 K and 1 bar, solid MgI₂ from the Materials Project and solid Mg₃N₂ from the Materials Project. Under the conditions that favour it least, it costs 0.85 eV more. These energies put the crystal 13 meV per atom above its competing phases of other formulas, which is within the functional's error, so it is taken as level with them, which narrows the chemical potentials' range or fixes them.", "At a charge of −1 the defect can capture a hole from the valence-band top, which frees 3.02 eV. Its luminescence isn't settled, since its levels aren't, so these numbers are only for information. The atoms then move, by 2.3 amu^½ Å in mass-weighted distance, and give 0.90 eV to phonons, so the emission peaks at 2.12 eV. Of that relaxation, 0.24 eV is the correction for the cell's size, mostly for the ions' polarisation beyond it. The motion and its forces are only those within the cell. By the forces that set off that motion, the phonons' mean energy is 56 meV, and so the Huang–Rhys factor is 16. That makes the band 0.53 eV wide at half its height in the cold, and 0.59 eV at 300 K. The two states' parabolas cross 1.2 eV up, which is the classical barrier to capture without light. Any error in HSE06's gap passes into these energies.", "At a charge of 0 at least one starting structure didn't settle, or rearranged the whole cell, and is left out. No run was made at a positive charge, since the search stops where PBEsol shows no level of the defect's own for more holes, so such a state isn't ruled out."], "on_the_method": {"known_error": "This sort of defect wasn't checked systematically, but donors' levels deeper than 0.1 eV were 0.4 eV from measured ones on average, and anion vacancies' 0.6 eV; formation energies were 0.5 eV off for Schottky and Frenkel pairs, nearly all in halides, and a like calculation of neutral oxygen vacancies was 0.8 eV off."}}, "run_times": {"this_property": ["Our DFT code, HSE06 single point (48 atoms, 2×2×2 k-mesh): 2.1 min on 16 vCPUs (Intel Xeon).", "Our DFT code, r²SCAN single point with band energies (48 atoms, 3×3×3 k-mesh, bands at 4 k-points): 8 s on 16 vCPUs (AMD EPYC).", "Our DFT code, r²SCAN DFPT Γ-point phonons, permittivity and Born charges with their ground state (48 atoms, 16 k-points, further k-points of its own for the field's response): 1.8 min on 16 vCPUs (AMD EPYC).", "pydefect, finite-size charge corrections, 9 runs: 3 s each on 4 vCPUs (AMD EPYC), summing to 27 s.", "Its runs, timed or not, include those on the perfect crystal, and any on an element, but not those behind its hull of competing phases."]}}